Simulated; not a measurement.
{"formula": "BaNi2P4", "space_group": "Immm", "property": "Bader charges", "method": {"name": "r²SCAN, with Bader's analysis of the density", "program": "our DFT code", "known_error": "In our tests on over 100 crystals, our DFT code's and VASP's mean charges of an element differed by 0.01 e in the median, and by about 0.3 e at most, in perchlorates, where our DFT code's match a calculation with all the electrons."}, "notes": ["A Bader charge is not an oxidation state: in a salt it's usually smaller, and in an alloy it also counts how the atoms share the space.", "Our own script averages the atoms' charges, and gives any maximum of the density on a bond between two like atoms of a non-metal or metalloid to those atoms.", "Electrons between the atoms, as in an electride, count as an atom's unless the density has a maximum there."], "structure": {"cell": {"a": 5.805, "b": 6.389, "c": 6.623}, "sites": [["Ba", "2a", 0, 0, 0], ["Ni", "4f", 0.2301, 0.5, 0], ["P", "4h", 0, 0.2495, 0.5], ["P", "4j", 0.5, 0, 0.239]], "relaxed_in": "r²SCAN", "starting_structure": "a calculated one from the Materials Project"}, "values": {"mean_charges_e": {"Ba": 1.38, "Ni": 0.03, "P": -0.36}, "mean_basin_volumes_Å3": {"Ba": 23.9, "Ni": 13.3, "P": 18.1}}, "ground_state": {"method": "r²SCAN", "program": "our DFT code", "energy_above_hull_meV_per_atom": 0, "magnetic_order": "none"}, "run_times": {"this_property": ["Our DFT code, r²SCAN single point with Bader charges (7 atoms, 9×9×9 k-mesh): 16 s on 4 vCPUs (AMD EPYC)."]}}